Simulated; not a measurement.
{"formula": "YbFe2", "space_group": "Fd-3m", "property": "plasma frequency and Fermi velocity", "method": {"name": "r²SCAN", "program": "The DFT code and BoltzTraP2 26.3.1", "known_error": "In our tests on 28 metals, its plasma frequencies missed the measured ones by 13% in the median and were mostly too high, most of all in the magnets Fe and FeSn, at 1.7 and 2.6 times the measured."}, "notes": ["BoltzTraP2 interpolated the bands from 275 irreducible k-points. The sums over the Fermi surface are at 300 K, without spin–orbit coupling, averaged over magnetic domains. The plasma frequency is Drude's, unscreened. All electrons are taken to have one mean free path λ, which isn't calculated. Correlations that make electrons heavier are left out.", "These are the figures of the magnetic order that is given, and can change much with that order.", "The remaining notes are on the crystal's structure and ground state.", "A real form can lie above another if it is made at high pressure or temperature. DFT can also misrank two forms, as r²SCAN puts rutile above anatase, and hcp Co above bcc.", "r²SCAN binds trivalent Yb too weakly, by about 0.6 eV for each Yb atom beyond its usual error, and divalent YbCl₂ by 0.4, in our tests against measurement. It also puts Yb's filled 4f levels too high, which narrows the gap of a compound of divalent Yb or closes it. r²SCAN puts the magnetic metals Cr, Fe and Co too low in energy beside many of their compounds, so one that has been made can seem unstable, most of all where that element is among its competing phases.", "r²SCAN can give a metal moments that are too large, or that the real one lacks, and can choose the wrong order."], "caution": "The crystal's structure or ground state is in some doubt; see the notes after the results.", "values": {"plasma_frequency_eV": 1.93, "rms_fermi_velocity_1e5_m_per_s": 1.56, "resistivity_times_mean_free_path_1e-16_ohm_m2": 22.0}, "structure": {"origin_choice": 2, "cell": {"a": 7.363}, "sites": [["Yb", "8a", 0.125, 0.125, 0.125], ["Fe", "16d", 0.5, 0.5, 0.5]], "relaxed_in": "r²SCAN", "starting_structure": "a calculated one from the Materials Project"}, "ground_state": {"method": "r²SCAN", "program": "dft", "energy_above_hull_meV_per_atom": 166, "magnetic_order": "antiferromagnetic"}, "notes_on_the_results": {"notes": ["On their own k-mesh, these sums have 0.97 states per eV and atom at the Fermi level.", "The remaining notes are on the crystal's structure and ground state.", "Another structure of this formula, one from the Materials Project in space group P6_3/mmc, lies 39 meV per atom below the crystal.", "In its magnetic order, a distortion strains the crystal by up to 1.1% and shifts atoms by up to 0.09 Å, which is averaged out in the structure that is given.", "Spin–orbit coupling takes the ground state's density of states at the Fermi level from 1.00 to 1.42 per eV per atom. So large a change may come from a sharp peak, and is then unreliable."]}, "run_times": {"this_property": ["r²SCAN single point with band energies, 7 runs (12 atoms, 512 k-points, spin-polarised): from 1.8 min (bands at 50 k-points) to 4.1 min (bands at 160 k-points) on 16 vCPUs (AMD EPYC), summing to 18 min.", "BoltzTraP2, band interpolation and Boltzmann transport, 3 runs (12 atoms): from 14 s (54 bands, 50 irreducible k-points) to 20 s (58 bands, 275 irreducible k-points) on 4 vCPUs (AMD EPYC), summing to 49 s.", "Together these used 4.8 vCPU-hours."]}}